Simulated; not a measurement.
{"guest": "C", "face": "TiSi(210)", "about": "C on the face and between the atoms under it. That bears on whether it gathers at the face of a growing film of TiSi, or is buried in it. The face was cut from the crystal with a = 6.52, b = 3.63, c = 4.99 Å, with Si and Ti outermost.", "coverage": "1 C atom in the cell, or 1.0 on each nm²", "method": "Plane-wave PAW DFT in VASP 6.6.1, with its usual datasets at 450 eV. rev-vdW-DF2 made the structures, from the proposals of the learned potential PET-MAD. RPBE, BEEF-vdW and r²SCAN+rVV10 are single points on those, with all lengths scaled to each one's own lattice. The face is an ideal one, in a small cell with no other defect, and energies are electronic unless they say otherwise. The slab is Ti40Si40, 10.6 Å thick with its lowest 24 atoms held, in a cell of 0.97 nm² by 24 Å. Its k-mesh is 2×2 shifted for structures and 3×4 shifted for energies, which are extrapolated from a Gaussian smearing of 0.2 eV, and have a dipole correction. The slab's runs have no spin, and each state was tested for a magnet from one start in rev-vdW-DF2. Against rev-vdW-DF2's, lengths are +1.0% in RPBE, +0.1% in BEEF-vdW, -0.2% in r²SCAN+rVV10. A depth is measured from the surface that a ball of radius 4 Å traces as it rolls over the film's nuclei. An atom is on the face where that is negative, shallow down to 2.15 Å, and deep from there to 4.3 Å.", "search": "PET-MAD relaxed 224 starts of the atom, on the face and under it, and found 21 minima that leave the other atoms on their sites. DFT relaxed the lowest few of each zone, and also started in up to three shallow holes where PET-MAD has no minimum. A zone's state is the lowest that ended there. Any structure in which whole planes of the film had slid was set aside, even if lower, since these values are for the unfaulted film. PET-MAD then tried 52 bands between near minima, and 48 pushes of the atom. A top is the highest saddle that DFT converged on the lowest route that was found between two states, and was followed down on both sides. A route may begin at any site on the face whose depth is less than −0.8 Å, since moves along the face are taken to be easier. A lower state or route may exist, and a hop this near the face needn't have the bulk's barrier. Last, as a test, each buried state with a film atom over 0.6 Å off its clean site was shaken at random, by about 0.08 Å an atom, and relaxed again. One such shake can miss an unstable state.", "known_errors": ["Our check against measurements, mostly quoted ones, had only lone atoms in pure metals, with no halogen and only two on a lattice site. It added the interstitials' zero-point energies. For the deepest H's energy against the enthalpy of solution in the bulk, in 14 cases (H), rev-vdW-DF2 was off by a mean 0.11 eV (24% of their mean size), and by 21% in the changes between them, which met our mark. The first figure is 42% in RPBE, 52% in BEEF-vdW and 23% in r²SCAN+rVV10. For the face's state against the deepest, beside the enthalpy of segregation, in 15 cases (C, S, Si and H), rev-vdW-DF2 was off by a mean 0.29 eV (23% of their mean size), and by 56% in the changes between them, which missed our mark. The first figure is 25% in RPBE, 25% in BEEF-vdW and 30% in r²SCAN+rVV10. Those on a lattice site were off by 0.70 eV (50%) and 0.75 eV (79%), against measurements that we had marked beforehand as weak.", "For the barriers against measured ones, most of which are of diffusion in the bulk and were set beside the inner hop's, in 15 cases (C, H, N and O), rev-vdW-DF2 was off by a mean 0.24 eV (18% of their mean size), and by 34% in the changes between them, which missed our mark. The first figure is 17% in RPBE, 19% in BEEF-vdW and 19% in r²SCAN+rVV10.", "In random samples, the differences between a case's states and tops moved by a mean 0.01 eV (1% of their mean size) and at most 0.10 eV, in 174 cases, with two more k-points each way in rev-vdW-DF2. Lone atoms' formation energies then moved by a mean 0.01 eV (1% of their mean size) and at most 0.14 eV, in 171 cases. The Bader charges' grid wasn't tested.", "Our DFT code, a second code with its own datasets, differed on the energies between states and tops by a mean 0.02 eV (1% of their mean size) and at most 0.14 eV, in 122 cases, and in r²SCAN+rVV10 by a mean 0.02 eV (1% of their mean size) and at most 0.15 eV, in 122 cases. It didn't repeat the formation energies.", "On lattice sites, a larger slab moved those differences in rev-vdW-DF2 by a mean 0.11 eV (13% of their mean size) and at most 0.53 eV, in 18 cases, and the formation energies by a mean 0.09 eV (5% of their mean size) and at most 0.59 eV, in 20 cases.", "Between the atoms, a larger slab moved those differences in rev-vdW-DF2 by a mean 0.08 eV (4% of their mean size) and at most 0.37 eV, in 9 cases, and the formation energies by a mean 0.05 eV (4% of their mean size) and at most 0.20 eV, in 9 cases.", "With three times the starts, on the same potential, 1 of 119 states and 1 of 15 tops were new or over 0.05 eV lower."], "states": {"on the face": {"formation_energy_eV": {"from": "CH4 less 2 H2, in the gas", "rev-vdW-DF2": 2.14, "RPBE": 2.58, "BEEF-vdW": 2.34, "r²SCAN+rVV10": 2.46, "range": "0.44 eV, 18% of their mean size", "signs": "agree"}, "in_rev-vdW-DF2": {"depth_Å": -0.37, "height_over_the_clean_face's_outermost_atoms_Å": -0.32, "nearest_neighbours_Å": {"Si": [1.83, 1.97], "Ti": [1.94, 2.13, 2.34]}, "bader_charge_e": -2.16, "largest_move_of_a_film_atom_Å": 0.83, "strain_energy_of_the_film_without_its_guests_on_the_structures_mesh_eV": 1.45, "wavenumbers_cm-1": "292 518 828", "it_and_its_neighbours_Å": "C 0.00 0.00 -0.32; Si 1.11 -1.25 0.43; Ti -1.08 1.49 -0.92; Si 1.49 1.27 -0.57; Ti -1.39 -1.61 -0.38; Ti 0.66 -0.60 -2.49"}}, "shallow": {"formation_energy_eV": {"from": "CH4 less 2 H2, in the gas", "rev-vdW-DF2": 1.78, "RPBE": 2.4, "BEEF-vdW": 2.07, "r²SCAN+rVV10": 2.14, "range": "0.62 eV, 30% of their mean size", "signs": "agree"}, "energy_over_that_on_the_face_eV": {"rev-vdW-DF2": -0.36, "RPBE": -0.17, "BEEF-vdW": -0.28, "r²SCAN+rVV10": -0.32, "range": "0.19 eV, 67% of their mean size", "signs": "agree"}, "in_rev-vdW-DF2": {"depth_Å": 1.39, "height_over_the_clean_face's_outermost_atoms_Å": -1.36, "nearest_neighbours_Å": {"Si": [1.94, 2.04], "Ti": [2.13, 2.32, 2.34]}, "bader_charge_e": -2.04, "largest_move_of_a_film_atom_Å": 1.24, "strain_energy_of_the_film_without_its_guests_on_the_structures_mesh_eV": 1.57, "wavenumbers_cm-1": "304 325 628", "it_and_its_neighbours_Å": "C 0.00 0.00 -1.36; Si 0.00 -0.18 0.56; Si 1.35 -0.91 -2.60; Ti -0.29 1.08 -3.18; Ti 2.07 0.91 -0.83; Ti -0.62 2.07 -0.47"}}, "deep": {"formation_energy_eV": {"from": "CH4 less 2 H2, in the gas", "rev-vdW-DF2": 2.22, "RPBE": 2.73, "BEEF-vdW": 2.47, "r²SCAN+rVV10": 2.52, "range": "0.51 eV, 21% of their mean size", "signs": "agree"}, "energy_over_that_on_the_face_eV": {"rev-vdW-DF2": 0.09, "RPBE": 0.15, "BEEF-vdW": 0.13, "r²SCAN+rVV10": 0.06, "range": "0.09 eV, 84% of their mean size", "signs": "agree"}, "in_rev-vdW-DF2": {"depth_Å": 3.44, "height_over_the_clean_face's_outermost_atoms_Å": -4.31, "nearest_neighbours_Å": {"Si": [1.93, 1.94], "Ti": [2.03, 2.03, 2.36]}, "bader_charge_e": -2.13, "largest_move_of_a_film_atom_Å": 0.27, "strain_energy_of_the_film_without_its_guests_on_the_structures_mesh_eV": 0.55, "wavenumbers_cm-1": "367 626 669", "it_and_its_neighbours_Å": "C 0.00 0.00 -4.31; Si -0.95 -0.85 -5.76; Si 1.47 -0.77 -3.31; Ti 1.40 0.50 -5.68; Ti -1.26 -0.84 -2.97; Ti 0.77 1.58 -2.75"}}}, "barriers": {"rates": "By transition-state theory for one atom, at kT/h over the highest in free energy of the top and the two states, with no tunnelling or count of equivalent paths. Only that atom vibrates, harmonically and as in rev-vdW-DF2, with modes under 50 cm⁻¹ raised to that. At a top it has the two modes across its own motion.", "°C": [200, 300, 400], "from the face to the shallow state": {"route": "PET-MAD's route has 3 saddles, of which DFT tried the highest 3. DFT tried the tops of 3 routes.", "inward": {"barrier_eV": {"rev-vdW-DF2": 0.6, "RPBE": 0.54, "BEEF-vdW": 0.58, "r²SCAN+rVV10": 0.56, "range": "0.06 eV, 11% of their mean size"}, "rev-vdW-DF2_zero_point_change_to_the_top_eV": -0.01, "rev-vdW-DF2_prefactor_at_300_°C_per_s": "5.9e+12", "log10_rate_constant_per_s": {"rev-vdW-DF2": [6.5, 7.6, 8.4], "RPBE": [7.1, 8.1, 8.8], "BEEF-vdW": [6.7, 7.8, 8.5], "r²SCAN+rVV10": [6.9, 8.0, 8.7], "range": [0.6, 0.5, 0.4]}}, "outward": {"barrier_eV": {"rev-vdW-DF2": 0.96, "RPBE": 0.72, "BEEF-vdW": 0.86, "r²SCAN+rVV10": 0.88, "range": "0.24 eV, 28% of their mean size"}, "rev-vdW-DF2_zero_point_change_to_the_top_eV": 0.01, "rev-vdW-DF2_prefactor_at_300_°C_per_s": "4.2e+12", "log10_rate_constant_per_s": {"rev-vdW-DF2": [2.3, 4.1, 5.3], "RPBE": [4.9, 6.2, 7.2], "BEEF-vdW": [3.3, 5.0, 6.1], "r²SCAN+rVV10": [3.1, 4.8, 6.0], "range": [2.6, 2.1, 1.9]}}, "top_in_rev-vdW-DF2": {"depth_Å": -0.32, "height_over_the_clean_face's_outermost_atoms_Å": -0.43, "nearest_neighbours_Å": {"Si": [1.91, 1.96], "Ti": [1.94, 1.95]}, "bader_charge_e": -1.98, "largest_move_of_a_film_atom_Å": 0.35, "strain_energy_of_the_film_without_its_guests_on_the_structures_mesh_eV": 0.83, "wavenumbers_cm-1": "596 811", "it_and_its_neighbours_Å": "C 0.00 0.00 -0.43; Si -1.52 1.04 0.08; Ti 1.25 1.47 -0.34; Ti -1.08 -1.54 -0.93; Si 1.57 -1.16 -0.60"}, "minima_on_its_two_sides_in_rev-vdW-DF2": {"outer": {"is": "on the face", "depth_Å": -1.11, "eV_against_the_top_on_the_structures_mesh": -0.36}, "inner": {"is": "shallow", "depth_Å": 0.32, "eV_against_the_top_on_the_structures_mesh": -0.16}}}, "from the shallow state to the deep state": {"route": "PET-MAD's route has 3 saddles, of which DFT tried the highest 1. DFT tried the tops of 3 routes.", "inward": {"barrier_eV": {"rev-vdW-DF2": 1.89, "RPBE": 1.69, "BEEF-vdW": 1.82, "r²SCAN+rVV10": 1.86, "range": "0.20 eV, 11% of their mean size"}, "rev-vdW-DF2_zero_point_change_to_the_top_eV": 0.01, "rev-vdW-DF2_prefactor_at_300_°C_per_s": "4.5e+12", "log10_rate_constant_per_s": {"rev-vdW-DF2": [-7.5, -4.0, -1.5], "RPBE": [-5.4, -2.2, 0.0], "BEEF-vdW": [-6.8, -3.4, -1.0], "r²SCAN+rVV10": [-7.2, -3.7, -1.3], "range": [2.1, 1.8, 1.5]}}, "outward": {"barrier_eV": {"rev-vdW-DF2": 1.44, "RPBE": 1.36, "BEEF-vdW": 1.42, "r²SCAN+rVV10": 1.48, "range": "0.12 eV, 8% of their mean size"}, "rev-vdW-DF2_zero_point_change_to_the_top_eV": -0.02, "rev-vdW-DF2_prefactor_at_300_°C_per_s": "7.4e+12", "log10_rate_constant_per_s": {"rev-vdW-DF2": [-2.3, 0.4, 2.3], "RPBE": [-1.4, 1.1, 2.9], "BEEF-vdW": [-2.1, 0.6, 2.4], "r²SCAN+rVV10": [-2.7, 0.0, 2.0], "range": [1.3, 1.1, 0.9]}}, "top_in_rev-vdW-DF2": {"depth_Å": 2.27, "height_over_the_clean_face's_outermost_atoms_Å": -3.05, "nearest_neighbours_Å": {"Ti": [1.92, 1.93], "Si": [1.95, 2.01]}, "bader_charge_e": -1.87, "largest_move_of_a_film_atom_Å": 0.33, "strain_energy_of_the_film_without_its_guests_on_the_structures_mesh_eV": 0.88, "wavenumbers_cm-1": "493 858", "it_and_its_neighbours_Å": "C 0.00 0.00 -3.05; Ti -1.06 -1.60 -3.21; Ti 1.25 1.40 -2.59; Si -1.48 1.15 -2.52; Si 1.60 -1.19 -3.32"}, "minima_on_its_two_sides_in_rev-vdW-DF2": {"outer": {"is": "shallow", "depth_Å": 0.99, "eV_against_the_top_on_the_structures_mesh": -1.76}, "inner": {"is": "deep", "depth_Å": 3.39, "eV_against_the_top_on_the_structures_mesh": -1.43}}}}, "notes_on_the_results": {"doubts": ["The shallow state has one of the film's atoms 1.2 Å off its site, so its energy includes that rearrangement."]}, "run_times": ["rev-vdW-DF2 single points on a crystal at several volumes in VASP (8 atoms): 549 s on 16 vCPUs (Intel Xeon).", "RPBE single points on a crystal at several volumes in VASP (8 atoms): 211 s on 16 vCPUs (Intel Xeon).", "BEEF-vdW single points on a crystal at several volumes in VASP (8 atoms): 566 s on 16 vCPUs (Intel Xeon).", "r²SCAN+rVV10 single points on a crystal at several volumes in VASP (8 atoms): 863 s on 16 vCPUs (AMD EPYC).", "a search with the learned potential PET-MAD, 6 runs (80 to 81 atoms): 25 to 2,591 s each on 16 vCPUs (AMD EPYC, Intel Xeon).", "rev-vdW-DF2 relaxation of a slab in VASP, with the learned potential PET-MAD choosing the steps, 16 runs (80 to 81 atoms): 511 to 2,340 s each on 16 vCPUs (AMD EPYC, Intel Xeon).", "rev-vdW-DF2 single point on a slab in VASP, with Bader's charges by critic2, 8 runs (80 to 81 atoms): 850 to 4,116 s each on 16 vCPUs (AMD EPYC, Intel Xeon).", "RPBE, BEEF-vdW and r²SCAN+rVV10 single points on a slab in VASP, 6 runs (80 to 81 atoms): 5,367 to 10,560 s each on 16 vCPUs (AMD EPYC, Intel Xeon).", "rev-vdW-DF2 test for spin in VASP (80 atoms): 1,394 s on 16 vCPUs (AMD EPYC).", "rev-vdW-DF2 test for spin, force constants of a guest, and single point without it in VASP, 5 runs (81 atoms): 2,958 to 4,095 s each on 16 vCPUs (AMD EPYC, Intel Xeon).", "rev-vdW-DF2 search for a saddle in VASP, with the learned potential PET-MAD choosing the steps, 11 runs (81 atoms): 1,174 to 3,470 s each on 16 vCPUs (AMD EPYC, Intel Xeon).", "rev-vdW-DF2 relaxations from a saddle's two sides in VASP, with the learned potential PET-MAD choosing the steps, 3 runs (81 atoms): 1,624 to 4,655 s each on 16 vCPUs (AMD EPYC, Intel Xeon).", "rev-vdW-DF2 band between two minima in VASP, with the learned potential PET-MAD choosing the steps (81 atoms): 7,328 s on 32 vCPUs (AMD EPYC).", "rev-vdW-DF2 relaxation of a molecule, and its single points in four functionals, in VASP, 2 runs (2 to 5 atoms): 132 to 153 s each on 16 vCPUs (AMD EPYC)."]}